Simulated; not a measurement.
{"formula": "In5Bi", "space_group": "C2/m", "property": "optical response and colour of a metal", "method": {"name": "r²SCAN", "program": "dft", "known_error": "In our tests on 21 metals, its reflectance near 633 nm missed the measured one by 4 percentage points in the median, but by 19 to 28 in copper, TiN and AuAl₂, and in an earlier test by 38 in VN."}, "notes": ["The spectrum is that of independent particles, without local fields or spin–orbit coupling. The free electrons' damping isn't calculated, but taken as 0.1 eV. The transitions between bands are smeared by 0.1 eV, and their lifetimes, which would smooth peaks and dips, are left out.", "A reflectance is a flat surface's at normal incidence, and the colour is that of its mirror reflection in daylight. They and ε are means over polarisations. The film is free-standing and has that mean ε, and the sunlight is AM1.5G. The sphere is far smaller than the wavelength, and a value for a range is a mean over photon energy. The dip is the lowest clear local minimum from 390 to 750 nm, and its place is only rough.", "The lowest plasmon is taken as the first energy at which ε₁ rises through zero with an ε₂ under 2, or under 5 if that zero is sharp. The strongest peak of energy loss can lie far higher. Over 8 eV ε₁ often grazes zero, so the plasmon can be many eV wide, and another zero could have counted. Its energy hasn't been tested against measurement."], "caution": "The crystal's structure or ground state is in some doubt; see the notes after the results.", "structure": {"cell": {"a": 10.648, "b": 5.717, "c": 6.164, "beta": 116.2}, "sites": [["In", "2a", 0, 0, 0], ["In", "4i", 0.3297, 0, 0.3264], ["In", "4i", 0.3389, 0, 0.8325], ["Bi", "2c", 0, 0, 0.5]], "relaxed_in": "r²SCAN", "starting_structure": "a calculated one from the Alexandria database"}, "values": {"unscreened_plasma_energy_of_free_electrons_eV": 7.71, "least_unscreened_plasma_energy_over_polarisations_eV": 7.19, "polarisation_of_plasmon_and_onset": "in the direction in which the crystal conducts best", "lowest_plasmon_eV": 11.22, "interband_onset_eV": null, "reflectance_percent": {"450 nm": 83, "550 nm": 83, "633 nm": 82, "650 nm": 81}, "permittivity_at_633_nm": {"ε1": -32, "ε2": 27}, "dip_in_reflectance": {"wavelength_nm": 740, "reflectance_percent": 80}, "interband_ε2": {"0.5 eV": 130, "0.75 eV": 67, "1 eV": 51, "1.25 eV": 41, "1.5 eV": 34, "2 eV": 25, "3 eV": 7.0, "5 eV": 1.7}, "plasmonic_quality_−ε1/ε2_at_633_nm": 1.2, "colour_CIELAB": {"L*": 93, "a*": 0, "b*": -1, "C*": 1}, "sunlight_absorbed_by_an_opaque_piece_percent": 16, "daylight_through_a_10_nm_film_percent": 13, "width_of_hyperbolic_range_eV": 0.0, "absorption_of_a_small_sphere_in_water_um2_per_um3": {"400 to 700 nm": 6.1, "700 to 1350 nm": 1.9}, "mean_interband_ε2_from_800_to_2500_nm": 58}, "ground_state": {"method": "r²SCAN", "program": "dft", "energy_above_hull_meV_per_atom": 54, "magnetic_order": "none"}, "notes_on_the_results": {"notes": ["The free electrons' plasma energy is 7.71 eV (8.3 at 22° from a, 7.6 along b and 7.2 at 48° from c). The plasmon is given for light polarised in the direction in which the crystal conducts best. With the transitions between bands, the lowest plasmon lies at 11.22 eV, where that polarisation's ε₁ rises through zero and ε₂, with the free electrons' part, is 0.28.", "For light polarised in the direction in which the crystal conducts best, the ε₂ of the transitions between bands is already over 1 at 0.3 eV, the lowest energy that is looked at, so no onset is given. A clear window, in which it stays under 1 just above the plasmon, is looked for only where the plasmon lies under 5 eV.", "At 633 nm, depending on the polarisation, the reflectance runs from 79 to 85%, a contrast of 6 points.", "The absorption of a small sphere of it in water has no strong, clear peak between 0.5 and 5 eV, but rises to 176 μm² per μm³ by 5 eV. The sphere's plasmon needs ε₁ near −3.5 and a small ε₂.", "The remaining notes are on the crystal's structure and ground state.", "The crystal's relaxation moved far from the starting structure."]}, "run_times": {"this_property": ["r²SCAN single point with independent-particle optics (6 atoms, 384 k-points, 91 bands, k·p interpolation between the k-points): 1.8 min on 4 vCPUs (Intel Xeon)."]}}